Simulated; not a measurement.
{"formula": "Y5ZrSb6", "space_group": "C2/m", "property": "Mössbauer parameters", "of": {"nucleus": "121Sb"}, "method": {"name": "r²SCAN+rVV10", "program": "dft", "known_error": "In our tests its isomer shifts missed 16 measured ones by 0.5 mm/s on average, and its quadrupole couplings missed 83 measured ones of various elements, three of them Sb's, by 10% in the median."}, "notes": ["The parameters are for atoms at rest. Velocities are for the γ ray of 37.13 keV. The coupling is eQVzz, for the ground level's tabulated quadrupole moment Q of −543 mb (Stone, IAEA, INDC(NDS)-0833, 2021). A site's number counts its element's sites in the structure's order.", "The isomer shift is against InSb, from the density at the nucleus by a straight line that is fitted to the measured shifts of 16 sites. In our tests that line put InSb itself at +0.47 mm/s, and not at zero. How well it ranks similar crystals hasn't been tested.", "Spin–orbit coupling is left out, which can move the gradients at and beside Sb. In our tests it moved some heavy elements' by next to nothing, and Bi's in Bi₂Se₃ by over half."], "structure": {"cell": {"a": 7.48, "b": 12.967, "c": 7.485, "beta": 109.48}, "sites": [["Y", "2a", 0, 0, 0], ["Y", "4g", 0, 0.3297, 0], ["Y", "4h", 0, 0.1655, 0.5], ["Zr", "2d", 0, 0.5, 0.5], ["Sb", "4i", 0.2585, 0, 0.7471], ["Sb", "8j", 0.2432, 0.3376, 0.7435]], "relaxed_in": "r²SCAN+rVV10", "starting_structure": "a calculated one from the Alexandria database"}, "values": {"sites": {"Sb1": {"isomer_shift_mm_per_s": 1.5, "quadrupole_coupling_mm_per_s": -1.58, "Vzz_1e21_V_per_m2": 3.59, "asymmetry": 0.2, "Vzz_axis": "along its bonds to Y and Zr"}, "Sb2": {"isomer_shift_mm_per_s": 1.51, "quadrupole_coupling_mm_per_s": -1.39, "Vzz_1e21_V_per_m2": 3.17, "asymmetry": 0.16, "Vzz_axis": "along its bonds to Y and Zr"}}, "mean_isomer_shift_mm_per_s": 1.5}, "ground_state": {"method": "r²SCAN+rVV10", "program": "dft", "energy_above_hull_meV_per_atom": 22, "magnetic_order": "none"}, "notes_on_the_results": {"notes": ["By Löwdin's projections, Sb1's valence shell holds 1.53 s and 3.97 p electrons, of which the p orbital along the axis of Vzz holds 1.31 electrons, and the two across it 1.33 each on average; Sb2's valence shell holds 1.53 s and 3.97 p electrons, of which the p orbital along the axis of Vzz holds 1.31 electrons, and the two across it 1.33 each on average. These counts move charge from anions to cations, so they compare only between sites with like neighbours, and to about 0.03 electron. In our tests an imbalance of under 0.2 electron followed the gradient poorly. In a few test crystals an s electron was worth about −19 mm/s of shift, and a p electron +1."]}, "run_times": {"this_property": ["r²SCAN+rVV10 single point with electric field gradients, 2 runs (12 atoms): 16 s (288 k-points) and 24 s (576 k-points) on 16 vCPUs (AMD EPYC).", "r²SCAN+rVV10 single point (12 atoms, 288 k-points): 27 s on 16 vCPUs (AMD EPYC).", "Together these used 18 vCPU-minutes."]}}